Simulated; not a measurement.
{"step": "Ti(N(CH3)2)2NCl* → Ti(N(CH3)2)2Cl* + N*", "face": "TiN(100)", "about": "Part of a network of reactions for the thermal atomic layer deposition of TiN on itself. The slab was cut from the crystal at rev-vdW-DF2's lattice (a = 4.230 Å), and is 6.4 Å thick, with its lowest 50% of atoms held and N and Ti outermost. In rev-vdW-DF2 it had the lowest surface energy of 6 endings with the film's own formula, of 6 low-index faces that aren't polar, each in its smallest cell. In rev-vdW-DF2's tests of this slab with Cl, CO and an adatom, a finer k-mesh than the energies' moved an energy of adsorption by up to 0.03 eV (1.4%), a wider cell (where the site was the same) by 0.010 eV (0.5%), and more held layers by 0.12 eV (6.2%), where the percentages are of those energies' mean size. Its low work function can bring the program's warning of density in the vacuum, but 7.5 Å more vacuum moved the energies of NH₃, NH₂ and Br by under 0.001 eV (0.1% of their binding). Vibrations are taken on a rigid slab, so by the reduced mass the stretch of a bond to one of its N, other than H's, can be a quarter or more too low.", "method": "Plane-wave PAW DFT in our DFT code. rev-vdW-DF2 made the structures and vibrations, from starts that learned potentials proposed, and r²SCAN+rVV10, optB88-vdW and RPBE are single points on those structures. optB88-vdW is close kin to rev-vdW-DF2, so their agreement shows little, and RPBE has no dispersion, so it binds large fragments too weakly. A star marks what is adsorbed. Each fragment is alone in its cell on a clean face, where a film that grows is crowded and rough. Energies are electronic, with no zero-point energy unless they say so. The slab is Ti48N48, with its lowest 48 atoms held, in a cell of 1.07 nm² by 25 Å, with a dipole correction. Its k-mesh is 2×2 shifted for structures and 3×3 for energies, which are extrapolated from a Gaussian smearing of 0.2 eV. Each energy had a search for lower electronic states. rev-vdW-DF2's also tested for a magnet, and the other methods have spin only where it found one. Wavenumbers are with the slab held still, so by the reduced mass the stretch of a bond to one of its atoms is too low, by up to about half where that atom is much the lighter. Reactants and products are each at their lowest found, and apart, from runs that aren't among those timed here. Atoms count as bonded within 1.22 times the sum of their covalent radii plus 0.1 Å, and hollows of different stacking aren't told apart.", "search": "The learned potential PET-MAD began 18 scans and 40 guesses with the bonds half made, and refined the lowest, which it also tried at 24 other places. Another learned potential climbed from 32 copies of the lowest tops. DFT tried 3 of the lowest paths, and a lower one may exist. Moves between sites and conformers are taken to be faster than the step. One calculator jumped between all these structures, which is the likely cause of any warning on its trajectory's energy.", "known_errors": ["Against 15 barriers of small molecules on Ru, Rh, Ir and NiAl, derived from measurements (three are those of functionals that match molecular beams, one of them RPBE), the mean absolute error was 0.41 eV (46% of the mean size) in rev-vdW-DF2, 0.50 (55%) in r²SCAN+rVV10, 0.35 (39%) in optB88-vdW and 0.16 (18%) in RPBE. On average rev-vdW-DF2 put the 7 from the gas 0.56 eV (77%) too low, the 5 splittings on the surface 0.29 eV (31%) too low and the 3 recombinations 0.28 eV (22%) too high. In rev-vdW-DF2, 29 differences between them of over 0.2 eV (0.87 on average) were 58% off, and 86% had the right sign. So rev-vdW-DF2 missed our pass mark (0.2 eV and 25%, with differences under 50% off and 85% right in sign). RPBE met it. Trends between faces are barely tested. No measured case had a halogen, a precursor or a large ligand, or was on Mo or a silicide.", "In all 26 whole reactions that were checked against tabulated enthalpies (of metal halides, carbonyls and RuO₄), all four methods put the way from the gaseous precursor to the film too far uphill, by a mean 1.6 to 1.9 eV a molecule (47% to 57% of the mean size). Their spread doesn't show this error, and how it's shared among the steps is unknown.", "A random 162 steps were searched again on PET-MAD alone, about three times as hard and from another seed. In rev-vdW-DF2 its top was over 0.1 eV lower (about 14% of a typical barrier) in 24, and that much higher in 11. Only 10 of the lower ones were converged saddles that lead to the products, and those were at most 0.5 eV lower.", "As a test of the program alone, VASP made r²SCAN+rVV10 single points on the same structures for 1099 steps of smaller fragments without spin. Its barriers differed from our DFT code's by a mean 0.004 eV (0.6% of their mean size), and by at most 0.03."], "outcome": "The top is a saddle that was converged on DFT's forces, with a negative curvature along its mode. DFT relaxations from its two sides gave the structures before and after it. Those could stop at 0.05 eV/Å, so either may be a shelf and no true minimum.", "top_above_the_reactants_eV": {"rev-vdW-DF2": 2.89, "r²SCAN+rVV10": 3.21, "optB88-vdW": 3.03, "RPBE": 2.94, "range": "0.32 eV, 11% of their mean size (0.32 eV without RPBE)"}, "reaction_energy_eV": {"rev-vdW-DF2": 2.71, "r²SCAN+rVV10": 3.07, "optB88-vdW": 2.86, "RPBE": 2.65, "range": "0.42 eV, 15% of their mean size (0.36 eV without RPBE)", "signs": "agree"}, "rates": {"about": "By transition-state theory, at kT/h over the highest in free energy of the top and the two sides, with no tunnelling, diffusion or count of equivalent paths. Where two fragments meet, a constant is per site, and is to be multiplied by both coverages. The adsorbate's atoms vibrate harmonically on a rigid slab, with imaginary modes and those under 50 cm⁻¹ raised to that, which understates the entropy of what is loosely bound.", "°C": [200, 300, 400], "forward": {"rev-vdW-DF2_zero_point_change_to_the_top_eV": -0.05, "rev-vdW-DF2_prefactor_over_the_top_at_300_°C_per_s": "2.1e+13", "log10_rate_constant_per_s": {"rev-vdW-DF2": [-17.0, -11.7, -7.9], "r²SCAN+rVV10": [-20.4, -14.5, -10.3], "optB88-vdW": [-18.5, -12.9, -9.0], "RPBE": [-17.5, -12.1, -8.3], "range": [3.4, 2.8, 2.4], "range_without_RPBE": [3.4, 2.8, 2.4]}}, "backward": {"rev-vdW-DF2_zero_point_change_to_the_top_eV": 0.0, "rev-vdW-DF2_prefactor_over_the_top_at_300_°C_per_s": "1.7e+12", "log10_rate_constant_per_s": {"rev-vdW-DF2": [10.3, 10.6, 10.9], "r²SCAN+rVV10": [10.7, 11.0, 11.1], "optB88-vdW": [10.4, 10.7, 11.0], "RPBE": [9.1, 9.7, 10.1], "range": [1.6, 1.3, 1.0], "range_without_RPBE": [0.4, 0.4, 0.2]}}}, "in_rev-vdW-DF2": {"apart": {"Ti(N(CH3)2)2NCl*": "Ti to 1 N and 4 Ti; N to 1 Ti (×3); Cl to 1 Ti", "Ti(N(CH3)2)2Cl*": "Ti to 1 N and 4 Ti; N to 1 Ti (×2); Cl to 1 Ti", "N*": "N to 1 N and 2 Ti"}, "along_the_path": {"before": {"eV_against_the_top_on_the_structures_mesh": -0.41, "parting_Ti1–N21_Å": 1.93, "bonded": "Ti to 1 N and 4 Ti; N to 1 Ti (×2); Cl to 1 Ti; N to 1 N and 2 Ti"}, "top": {"eV_against_the_top_on_the_structures_mesh": 0.0, "parting_Ti1–N21_Å": 2.66, "bonded": "Ti to 1 N and 4 Ti; N to 1 Ti (×2); Cl to 1 Ti; N to 1 N and 2 Ti"}, "after": {"eV_against_the_top_on_the_structures_mesh": -0.04, "parting_Ti1–N21_Å": 3.39, "bonded": "Ti to 1 N and 4 Ti; N to 1 Ti (×2); Cl to 1 Ti; N to 1 N and 2 Ti"}}, "at_the_top": {"bonds_to_the_slab_Å": {"Ti1–N(s)": [1.92], "Ti1–Ti(s)": [2.79, 2.96, 3.05, 3.09], "N6–Ti(s)": [2.33], "N15–Ti(s)": [2.28], "Cl20–Ti(s)": [2.55], "N21–N(s)": [1.42], "N21–Ti(s)": [1.99, 2.22]}, "own_bonds_Å": {"Ti1–N6": 2.12, "C2–N6": 1.47, "N6–C7": 1.48, "Ti1–N15": 2.15, "C11–N15": 1.47, "N15–C16": 1.47, "Ti1–Cl20": 2.41}, "bader_charge_e": -1.04, "bader_charges_e": {"Ti1": 1.69, "C2": 0.31, "N6": -1.15, "C7": 0.27, "C11": 0.32, "N15": -1.16, "C16": 0.3, "Cl20": -0.67, "N21": -0.85}, "work_function_eV": {"clean": 3.17, "with_it": 3.33}, "d_band_centre_of_the_bonded_atoms_when_clean_eV": 0.79, "moment_of_the_cell_μB": 0.29, "largest_move_of_a_slab_atom_Å": 0.22, "wavenumbers_cm-1": "23i 80 87 110 115 144 157 173 183 201 215 216 236 251 257 269 273 294 307 340 366 386 414 482 505 532 637 895 908 1006 1023 1057 1060 1082 1096 1106 1112 1193 1194 1358 1382 1387 1405 1407 1422 1429 1433 1436 1444 1450 1460 2774 2803 2822 2864 2882 2888 2890 2901 2925 3020 3021 3072", "structure_Å": "Ti1 0.00 0.00 1.92; C2 1.99 -2.35 2.75; H3 2.24 -3.39 2.43; H4 2.76 -1.67 2.39; H5 2.03 -2.36 3.85; N6 0.65 -1.99 2.26; C7 -0.25 -3.01 2.83; H8 -1.29 -2.81 2.58; H9 -0.16 -3.03 3.94; H10 0.05 -4.03 2.48; C11 0.12 3.06 3.02; H12 -0.43 4.02 2.98; H13 0.24 2.79 4.08; H14 1.12 3.21 2.59; N15 -0.62 2.03 2.27; C16 -1.95 1.90 2.88; H17 -1.87 1.78 3.98; H18 -2.58 2.80 2.69; H19 -2.50 1.04 2.47; Cl20 2.21 0.77 2.52; N21 -2.06 -1.50 1.17; Ti(s) -0.37 2.43 0.04; Ti(s) 2.21 0.79 -0.03; Ti(s) -2.13 0.00 -0.14; Ti(s) 0.66 -1.86 -0.06; N(s) 0.06 0.27 0.02; Ti(s) -3.65 -2.50 -0.03; N(s) -1.49 -2.18 0.06"}}, "run_times": ["a search for a fragment's poses with the learned potential PET-MAD (117 atoms): 862 s on 16 vCPUs (Intel Xeon).", "a search for a step's saddles with the learned potential PET-MAD (117 atoms): 1,831 s on 16 vCPUs (AMD EPYC).", "rev-vdW-DF2 search for a saddle and its ends in our DFT code, with the learned potential PET-MAD choosing the steps (117 atoms): 2,098 s on 16 vCPUs (Intel Xeon).", "rev-vdW-DF2 relaxation of a slab in our DFT code (96 atoms): 72 s on 16 vCPUs (Intel Xeon).", "rev-vdW-DF2 single point on a slab in our DFT code, with a search for lower electronic states, 2 runs (96 atoms): 53 to 339 s each on 16 vCPUs (AMD EPYC, Intel Xeon).", "r²SCAN+rVV10 single point on a slab in our DFT code, with a search for lower electronic states (96 atoms): 141 s on 16 vCPUs (AMD EPYC).", "optB88-vdW single point on a slab in our DFT code, with a search for lower electronic states (96 atoms): 53 s on 16 vCPUs (AMD EPYC).", "RPBE single point on a slab in our DFT code, with a search for lower electronic states (96 atoms): 125 s on 16 vCPUs (Intel Xeon).", "searches for saddles and their ends with a learned potential, and not DFT (117 atoms): 21 s on one shared H100.", "rev-vdW-DF2 single point on a slab in our DFT code, with a search for lower electronic states (117 atoms): 314 s on 32 vCPUs (Intel Xeon).", "r²SCAN+rVV10 single point on a slab in our DFT code, with a search for lower electronic states (117 atoms): 725 s on 32 vCPUs (Intel Xeon).", "optB88-vdW single point on a slab in our DFT code, with a search for lower electronic states (117 atoms): 970 s on 32 vCPUs (Intel Xeon).", "RPBE single point on a slab in our DFT code, with a search for lower electronic states (117 atoms): 195 s on 32 vCPUs (Intel Xeon).", "rev-vdW-DF2 force constants of an adsorbate by finite differences in our DFT code, 4 runs (117 atoms): 874 to 3,158 s each on 16 vCPUs (AMD EPYC, Intel Xeon)."]}